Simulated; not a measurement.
{"formula": "CuBr2", "space_group": "C2/m", "property": "dielectric response", "method": {"name": "r²SCAN+rVV10 finite displacements for the vibrations and the Born charges, by forces and Berry phases, and HSE06 perturbation theory for the electronic permittivity, at 0 K, in its magnetic order and averaged over that order's domains", "program": "dft", "known_error": "In our tests of this method on magnetic insulators in which HSE06 gave a value, most of them with a U, the electronic permittivity was typically 5% from the measured one (12 crystals, whose mean errors reached 10%), and the static one typically 7% (15, many measured at room temperature, whose mean errors reached 21%), but no tested crystal was made of layers or chains."}, "notes": ["Perturbation theory here doesn't take r²SCAN with spin, so the electronic permittivity is HSE06's, on the same structure.", "The indices and the reflectance, at normal incidence, hold well below the gap and above the vibrations, and the polarisability is by Clausius and Mossotti's relation. A single permittivity is a mean over directions, and the single index and the reflectance follow from the mean electronic permittivity. The principal indices are listed lowest first, and the birefringence is their spread.", "Tensors have x along a and y in the plane of a and b, and a Born tensor is that of the atom at its site's listed position, with a row for each direction of the field.", "The listed frequencies are harmonic, at Γ and transverse, with each degenerate set given once. Stability away from Γ wasn't calculated.", "The remaining notes are on the crystal's structure and ground state.", "Without a U, the gap in r²SCAN+rVV10 of a compound with moments on an open d shell can be several times too narrow.", "r²SCAN+rVV10 can choose the wrong magnetic order, or give one to a crystal that really has none."], "caution": "Some of these results are doubtful; see the notes after them.", "structure": {"cell": {"a": 7.095, "b": 3.475, "c": 6.984, "beta": 119.11}, "sites": [["Cu", "2a", 0, 0, 0], ["Br", "4i", 0.2694, 0, 0.7595]], "relaxed_in": "r²SCAN+rVV10", "starting_structure": "a measured one from the Crystallography Open Database"}, "values": {"static_permittivity": 7.06, "electronic_permittivity": 4.8, "ionic_permittivity": 2.26, "refractive_index": 2.19, "principal_refractive_indices": [1.831, 2.086, 2.589], "birefringence": 0.758, "reflectance_below_the_gap": 0.139, "electronic_polarisability_Å3_per_formula_unit": 10.0, "static_permittivity_tensor": [[8.91, 0, -0.11], [0, 8.13, 0], [-0.11, 0, 4.16]], "electronic_permittivity_tensor": [[3.78, 0, 0.49], [0, 6.71, 0], [0.49, 0, 3.92]], "born_charges_e": [{"site": "Cu", "mean": 1.48, "tensor": [[1.43, 0, -0.12], [0, 2.24, 0], [0.15, 0, 0.77]]}, {"site": "Br", "mean": -0.74, "tensor": [[-0.71, 0, 0.06], [0, -1.12, 0], [-0.08, 0, -0.39]]}], "infrared_active_frequencies_cm-1": [72, 225, 244], "permittivity_that_each_adds": [1.72, 0.47, 0.07], "other_optical_frequencies_cm-1": [64, 107, 178], "highest_polar_longitudinal_frequency_cm-1": 249}, "measured": ["Measured: static permittivity 8.1 (single crystal, along c, 80 K, capacitance at 100 kHz)."], "ground_state": {"method": "r²SCAN+rVV10", "program": "dft", "energy_above_hull_meV_per_atom": 0, "magnetic_order": "antiferromagnetic"}, "notes_on_the_results": {"notes": ["Of the 2.26 that the ions add to the mean permittivity, 1.72 comes from the vibration at 72 cm⁻¹ (kinetic energy 72% Cu and 28% Br) and 0.47 from that at 225 cm⁻¹ (72% Cu and 28% Br). The polar vibrations' mean frequency, weighted by what each adds and taken over inverse squares, is 81 cm⁻¹.", "The lowest optical vibration's kinetic energy is 100% Br, and the highest one's 72% Cu and 28% Br.", "Where the gap without exact exchange is narrow or closed, as it is here, HSE06's electronic permittivity can be far off.", "The structure's symmetry forbids piezoelectricity.", "A comparison in PBEsol, with a U of 7 eV on Cu, without dispersion forces, on the crystal relaxed again, gave no result. In PBEsol+U the crystal has no gap, so it screens a steady field completely. That relaxation, and any run in PBEsol with phonons or Berry phases, count in this record's times, but not in its values.", "The remaining notes are on the crystal's structure and ground state.", "Learned potentials relaxed some other structures of this formula and put them higher, and DFT didn't calculate them, so one may still be lower.", "A non-collinear magnetic order, of which none was calculated, is likely to be lower.", "In its magnetic order, a distortion strains the crystal by up to 0.2% and shifts atoms by up to 0.01 Å, which is averaged out in the structure that is given."]}, "run_times": {"this_property": ["r²SCAN+rVV10 finite-difference Γ-point phonons with their ground state (12 atoms, 80 k-points, spin-polarised): 2.9 min on 16 vCPUs (AMD EPYC).", "r²SCAN+rVV10 single point with Berry-phase polarisation, 19 runs (12 atoms, 180 k-points, spin-polarised): 18 to 39 s each on 16 vCPUs (AMD EPYC), summing to 11 min.", "HSE06 single point (12 atoms, 30 k-points, spin-polarised): 44 s on 16 vCPUs (AMD EPYC).", "HSE06 DFPT permittivity and Born charges with their ground state (12 atoms, 30 k-points, further k-points of its own for the field's response, spin-polarised): 11 min on 32 vCPUs (AMD EPYC).", "PBEsol+U single point, 2 runs (12 atoms, 36 k-points, spin-polarised): 14 s each on 4 vCPUs (AMD EPYC).", "PBEsol+U single point (3 atoms, 3,192 k-points): 15 s on 16 vCPUs (AMD EPYC).", "PBEsol+U search for the lowest filling of the orbitals (12 atoms, 12 k-points, spin-polarised, light settings): 10 s on 4 vCPUs (AMD EPYC).", "PBEsol+U relaxation, 4 runs (12 atoms): from 20 s (140 k-points, 7 steps) to 51 s (72 k-points, spin-polarised, 18 steps) on 16 vCPUs (AMD EPYC), summing to 2.4 min.", "PBEsol+U single point with band energies (3 atoms, 3,192 k-points, bands at 1,588 k-points): 20 s on 16 vCPUs (AMD EPYC).", "Together these used 10 vCPU-hours."]}}